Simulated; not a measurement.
{"formula": "Ir3Ge7", "space_group": "Im-3m", "property": "core-level shift in X-ray photoemission", "of": {"line": "Ge 3d", "reference": "germanium, in space group 227"}, "method": {"name": "r²SCAN without spin–orbit coupling, with a core electron lifted to the Fermi level on one atom in a supercell of 40 atoms, and the valence electrons relaxed (ΔSCF). Our own script subtracts the reference crystal's result", "program": "VASP 6.6.1, with our DFT code and pydefect 0.10.1 for a charged supercell's images", "known_error": "In our tests on 43 lines of metals it missed the measured shifts by 0.3 eV on average, and Pd's and Pt's in intermetallics were about 0.6 too high."}, "notes": ["The reference is counted from its valence band's top, so the shift is higher than it would be from its Fermi level, by up to its gap. The reference's hole is corrected for its periodic images, and that is subtracted with it.", "The sites of Ge are numbered as the structure lists them, and a value without a site is the mean over its atoms.", "A positive shift is a higher binding energy than the reference's. The initial-state part is from the level's depth in the ground state, and the screening part is positive where the hole is screened less well than in the reference. Satellites, vibrations and surfaces are left out.", "The level's depth is from the crystal's own cell, and the screening part from two runs of the supercell with the same settings, with the hole and without. There the hole's atom is a species of its own, and the others may have softer PAW files.", "The reference was calculated at its measured structure."], "values": {"binding_energy_from_the_fermi_level_eV": 29.47, "binding_energy_shift_eV": 0.11, "initial_state_part_eV": 0.38, "screening_part_eV": -0.27, "binding_energy_from_the_fermi_level_by_site_eV": {"Ge1": 29.4, "Ge2": 29.53}, "binding_energy_shift_by_site_eV": {"Ge1": 0.04, "Ge2": 0.17}, "initial_state_part_by_site_eV": {"Ge1": 0.5, "Ge2": 0.29}, "screening_part_by_site_eV": {"Ge1": -0.46, "Ge2": -0.12}, "counted_from": "the Fermi level", "reference_counted_from": "the valence band's top"}, "structure": {"cell": {"a": 8.704}, "sites": [["Ir", "12e", 0.3398, 0, 0], ["Ge", "12d", 0.25, 0, 0.5], ["Ge", "16f", 0.1673, 0.1673, 0.1673]], "relaxed_in": "r²SCAN", "starting_structure": "a calculated one from the Materials Project"}, "ground_state": {"method": "r²SCAN", "program": "our DFT code", "energy_above_hull_meV_per_atom": 10, "magnetic_order": "none"}, "notes_on_the_results": {"notes": ["The remaining notes are on the crystal's structure and ground state.", "Spin–orbit coupling takes the ground state's density of states at the Fermi level from 0.07 to 0.13 per eV per atom."]}, "run_times": {"this_property": ["Our DFT code, r²SCAN DFPT permittivity and Born charges with their ground state (2 atoms, 9×9×9 k-mesh, 9×9×9 k-mesh for the density and further k-points of its own for the field's response): 6 s on 4 vCPUs (AMD EPYC).", "pydefect, image-charge correction: 3 s on 4 vCPUs (AMD EPYC).", "Its runs, timed or not, include those on its reference."]}}